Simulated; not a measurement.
{"formula": "RbNiVS3", "space_group": "P2_1/m", "property": "electric field gradients and quadrupole couplings", "method": {"name": "r²SCAN", "program": "our DFT code", "known_error": "In our tests on 74 crystals, none a known magnet or with a U, 83 quadrupole couplings lay typically 10% from the measured ones, but small ones can be far off, and in four salts with nearly degenerate d orbitals Fe's Mössbauer splittings were mostly 1.6 to 3 times too large."}, "notes": ["The gradients are for atoms at rest. Vzz is the tensor's principal value of largest size. A coupling is the size of eQVzz/h, for the isotope's tabulated quadrupole moment Q (Stone, IAEA, INDC(NDS)-0833, 2021). A site's number counts its element's sites in the structure's order.", "The gradient at Ni is less sure than the known error says. In our repeats of gradients over 0.3 × 10²¹ V/m² that passed our other checks, our DFT code's and VASP's sizes differed by over a quarter at 17 of 48 sites of Ni and 12 of 44 of Ir, against 4% of all others.", "The gradients are those of the magnetic state, whose order, uneven filling of the orbitals or slight distortion can give a site a gradient or an asymmetry that the structure's symmetry forbids. Where it makes a site's atoms differ, the largest is given. An NQR line leaves out the hyperfine field of that order, which would split it.", "The remaining notes are on the crystal's structure and ground state.", "Without a U, r²SCAN can turn an insulating sulfide or selenide with moments into a metal, as r²SCAN did GaV₄S₈ in our tests, though most such metals had no gap in HSE06 either.", "r²SCAN can give a metal moments that are too large, or that the real one lacks, and can choose the wrong order."], "caution": "Some of these results are doubtful; see the notes after them.", "structure": {"cell": {"a": 8.505, "b": 3.571, "c": 9.378, "beta": 118.4}, "sites": [["Rb", "2e", 0.0171, 0.25, 0.2556], ["Ni", "2e", 0.5178, 0.25, 0.601], ["V", "2e", 0.4662, 0.25, 0.1552], ["S", "2e", 0.3434, 0.25, 0.864], ["S", "2e", 0.6578, 0.25, 0.4406], ["S", "2e", 0.7287, 0.25, 0.8558]], "relaxed_in": "r²SCAN", "starting_structure": "a calculated one from the Open Quantum Materials Database"}, "values": {"sites": {"Rb": {"Vzz_1e21_V_per_m2": -5.53, "asymmetry": 0.56, "isotope": "87Rb", "quadrupole_coupling_size_MHz": 17.9, "highest_NQR_line_MHz": 9.38}, "Ni": {"Vzz_1e21_V_per_m2": -1.41, "asymmetry": 0.56, "isotope": "61Ni", "quadrupole_coupling_size_MHz": 5.53, "highest_NQR_line_MHz": 2.9}, "V": {"Vzz_1e21_V_per_m2": -2.51, "asymmetry": 0.14, "Vzz_axis": "at 83° to its shortest bond (to S)", "isotope": "51V", "quadrupole_coupling_size_MHz": 3.16, "highest_NQR_line_MHz": 0.676}, "S1": {"Vzz_1e21_V_per_m2": -3.49, "asymmetry": 0.68, "isotope": "33S", "quadrupole_coupling_size_MHz": 5.86, "highest_NQR_line_MHz": 3.15}, "S2": {"Vzz_1e21_V_per_m2": -6.28, "asymmetry": 0.41, "isotope": "33S", "quadrupole_coupling_size_MHz": 10.5, "highest_NQR_line_MHz": 5.41}, "S3": {"Vzz_1e21_V_per_m2": -3.63, "asymmetry": 0.98, "isotope": "33S", "quadrupole_coupling_size_MHz": 6.09, "highest_NQR_line_MHz": 3.5}}}, "ground_state": {"method": "r²SCAN", "program": "our DFT code", "energy_above_hull_meV_per_atom": 50, "magnetic_order": "ferrimagnetic", "kind_of_order_is_decided_in_this_method": false}, "notes_on_the_results": {"notes": ["By Löwdin's projections, V's d orbitals hold 3.68 electrons, and dxy + dx²−y² − (dxz + dyz)/2 − dz² is −0.17, with z along the axis of Vzz. These counts move charge from anions to cations, so they compare only between sites with like neighbours, and to about 0.03 electron. A positive imbalance makes Vzz more positive, but uneven p orbitals, which aren't counted, often outweigh it.", "At Rb, Ni, S1, S2 and S3, a coarser mesh of k-points may change the gradient by up to a quarter, or by 0.04 × 10²¹ V/m² where it is small.", "Where the asymmetry is near 1, Vzz's sign and axis say little."]}, "run_times": {"this_property": ["Our DFT code, r²SCAN single point with electric field gradients, 2 runs (12 atoms, spin-polarised): 68 s (336 k-points) and 1.8 min (720 k-points) on 16 vCPUs (Intel Xeon).", "Our DFT code, r²SCAN single point (12 atoms, 400 k-points, spin-polarised): 1.8 min on 16 vCPUs (Intel Xeon).", "Together these used 75 vCPU-minutes."]}}